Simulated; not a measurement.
{"material": "amorphous Fe₃₉B₂₅Co₂₁Y₁₅", "nominal_atomic_percent": {"B": 25.0, "Co": 21.0, "Fe": 39.0, "Y": 15.0}, "how_its_cells_were_made": "The learned potential PET-OMat-S 1.0 cooled 4 melts of about 100 atoms (starting temperature 3100 to 3300 K) at 85 to 90 K/ps, with its pressure corrected to DFT's, to 45% of their starting temperature, and then to 300 K in a few ps. VASP, in r²SCAN at one k-point, with collinear spin from a ferromagnetic start, then relaxed each glass's atoms and volume at 0 K. So fast a quench leaves more disorder than a real glass has, and the composition may really crystallise or unmix.", "cell": "Number 3 of 3. One cell's values scatter about the glass's.", "atoms_in_the_cell": {"B": 24, "Co": 21, "Fe": 38, "Y": 15}, "structure": {"method": "A learned potential's quench, relaxed in r²SCAN by VASP.", "cubic_cell_side_angstrom": 10.843, "positions_angstrom": {"B": [[8.99, 9.92, 7.65], [10.19, 3.98, 0.28], [9.02, 8.48, 4.34], [1.22, 3.77, 7.77], [8.14, 3.56, 6.34], [9.98, 7.05, 6.92], [5.93, 9.05, 5.45], [10.28, 1.44, 9.78], [7.84, 9.23, 1.49], [7.44, 4.81, 5.35], [5.85, 6.41, 3.24], [10.72, 9.56, 10.55], [4.61, 4.44, 9.5], [1.74, 5.97, 4.19], [7.73, 9.55, 9.09], [4.06, 6.5, 6.69], [2.78, 10.76, 0.63], [4.93, 7.91, 2.94], [3.86, 8.1, 9.76], [6.59, 6.24, 4.95], [0.18, 5.38, 3.83], [6.75, 8.57, 0.24], [9.0, 10.74, 6.11], [1.33, 9.05, 5.78]], "Co": [[3.35, 8.94, 1.77], [1.02, 5.13, 0.34], [2.38, 5.3, 7.18], [0.96, 0.36, 10.27], [6.67, 2.71, 2.33], [9.52, 8.51, 2.32], [10.23, 3.47, 7.06], [1.03, 7.55, 7.13], [10.21, 4.25, 2.34], [0.25, 5.59, 5.96], [2.25, 10.8, 5.18], [4.5, 9.79, 10.61], [2.49, 7.11, 5.55], [7.01, 7.99, 3.86], [4.86, 7.23, 4.95], [5.54, 4.61, 4.19], [10.13, 8.96, 6.25], [7.83, 9.13, 5.88], [2.16, 9.24, 10.15], [3.91, 5.07, 0.36], [5.85, 5.13, 1.65]], "Fe": [[8.99, 2.43, 3.06], [8.52, 6.83, 5.5], [7.05, 2.8, 4.72], [8.43, 5.38, 7.2], [0.18, 7.59, 4.63], [8.04, 4.06, 0.9], [0.29, 7.64, 0.14], [2.64, 6.99, 0.53], [8.38, 7.89, 7.99], [2.49, 8.68, 3.93], [3.45, 5.01, 4.98], [7.69, 4.87, 3.15], [1.76, 4.89, 2.44], [9.32, 10.63, 9.55], [9.63, 10.56, 1.18], [2.07, 7.11, 9.07], [2.49, 4.48, 9.34], [8.77, 8.38, 10.56], [10.69, 8.69, 8.7], [5.95, 8.55, 9.17], [5.79, 3.39, 10.83], [3.61, 6.33, 2.83], [5.84, 9.34, 1.88], [0.95, 7.13, 2.41], [2.73, 0.18, 2.94], [4.33, 6.43, 8.73], [7.37, 7.07, 1.65], [9.52, 6.06, 0.95], [9.41, 4.29, 4.77], [4.63, 0.51, 1.67], [9.14, 1.88, 5.58], [5.02, 7.35, 0.62], [1.09, 9.59, 1.49], [0.54, 3.0, 9.54], [9.4, 2.07, 0.65], [6.16, 7.39, 6.96], [4.68, 9.69, 3.99], [9.33, 6.48, 3.34]], "Y": [[4.39, 1.53, 5.03], [3.99, 3.23, 2.38], [6.93, 0.52, 0.11], [3.52, 1.64, 9.52], [0.41, 0.64, 7.43], [3.6, 9.18, 7.2], [1.24, 3.07, 4.98], [6.61, 0.19, 7.27], [1.11, 2.08, 1.43], [6.96, 5.96, 9.77], [8.37, 2.84, 8.86], [10.43, 5.68, 8.99], [10.73, 10.59, 4.0], [5.47, 4.2, 7.08], [7.4, 0.0, 3.69]]}}, "density": {"method": "The volume that VASP's r²SCAN gave after the learned potential's quench.", "known_error": "Against 31 measured amorphous metals it was 3% high on average, and its root-mean-square error in a change was 9%.", "g_per_cm3": 6.45}}